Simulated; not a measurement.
{"formula": "Li4Co2OF7", "space_group": "Pc", "property": "orbital make-up of the electronic states", "method": {"name": "r²SCAN+U (U = 2.3 eV on Co), with Löwdin's projections of the states", "program": "our DFT code", "known_error": "In our tests on eleven compounds of Cr to Ni, VASP's U, which acts on other orbitals than our DFT code's, gave the d states 1 to 9 points more of the valence edge, in one made the lowest empty state another band's, and moved the d states' centre up by up to 0.4 eV and the anion's p down by up to 0.6 in the five where those were compared, while another choice of orbitals often changes a share by 10 to 60% of itself."}, "notes": ["Our DFT code projects the states on free atoms' orbitals, made orthogonal by Löwdin's method, and our own script averages over energy, so counts and shares are approximate.", "A shell's centre is the mean energy of the middle 80% of its filled states, over all its element's atoms, and its marks are the means around their 10% and 90% points. Its count includes its share of the bonds, so a formally empty shell has one too.", "What a shell has below the lowest energy that is counted, as in the 2s bands of N, O and F, is left out, so its count can be short.", "Energies are from the valence-band top, and states are counted down to −12 eV. A shell may have gaps between its marks, so its centre is a mean and needn't be a level. Weight in a distant band can pull a mark far out, and the centre too.", "The U lowers the filled states of the shell that it acts on and raises the empty ones, so these figures depend on its size.", "The shares of the highest filled and the lowest empty state are means over any states that are degenerate with them. Those within 0.3 eV can differ, since a flatter band nearby can outweigh that state.", "The rest of the states lies in shells that aren't named, such as most elements' outer s, or in no orbital, as between the atoms. Most metals' empty p shells aren't projected on, so their neighbours' counts and shares take in part of that weight.", "The remaining notes are on the crystal's structure and ground state.", "In our tests on five chlorides and bromides, the gap in r²SCAN with a U was up to 1.5 eV too narrow. We have tested no fluoride, whose gap may be several eV too narrow.", "r²SCAN+U can choose the wrong magnetic order, or give one to a crystal that really has none."], "caution": "The crystal's structure or ground state is in some doubt; see the notes after the results.", "values": {"filled_shells": {"Co 3d": {"electrons_per_atom": 7.0, "centre_eV": -3.35, "lower_mark_eV": -6.7, "upper_mark_eV": -0.4}, "O 2p": {"electrons_per_atom": 5.1, "centre_eV": -2.46, "lower_mark_eV": -5.3, "upper_mark_eV": -0.7}, "F 2p": {"electrons_per_atom": 5.8, "centre_eV": -3.92, "lower_mark_eV": -5.5, "upper_mark_eV": -2.5}}, "shares_within_0.3_eV_of_the_valence_band_top_percent": {"Co 3d": 76, "O 2p": 14, "F 2p": 9, "the rest": 1}, "shares_within_0.3_eV_of_the_conduction_band_bottom_percent": {"Co 3d": 75, "O 2p": 19, "F 2p": 4, "the rest": 2}, "shares_of_the_highest_filled_state_percent": {"Co 3d": 63, "O 2p": 24, "F 2p": 11, "the rest": 2}, "shares_of_the_lowest_empty_state_percent": {"Co 3d": 75, "O 2p": 19, "F 2p": 3, "the rest": 2}, "other_spins_edge_below_the_valence_band_top_eV": 0.41, "other_spins_edge_above_the_conduction_band_bottom_eV": 2.16, "top_and_bottom_have_opposite_spins": true}, "structure": {"cell": {"a": 5.784, "b": 5.969, "c": 10.075, "beta": 124.49}, "sites": [["Li", "2a", 0, 0.247, 0], ["Li", "2a", 0.1232, 0.2508, 0.3897], ["Li", "2a", 0.25, 0.2508, 0.7682], ["Li", "2a", 0.6215, 0.249, 0.3838], ["Co", "2a", 0.633, 0.4964, 0.6339], ["Co", "2a", 0.6491, 0.0201, 0.6355], ["O", "2a", 0.8433, 0.24, 0.6327], ["F", "2a", 0.3717, 0.2421, 0.6296], ["F", "2a", 0.3751, 0.4827, 0.393], ["F", "2a", 0.3794, 0.0108, 0.3969], ["F", "2a", 0.4085, 0.2337, 0.1359], ["F", "2a", 0.8569, 0.0181, 0.3726], ["F", "2a", 0.8592, 0.4845, 0.3751], ["F", "2a", 0.8731, 0.2434, 0.1396]], "relaxed_in": "r²SCAN+U (U = 2.3 eV on Co)", "starting_structure": "a calculated one from the Materials Project"}, "ground_state": {"method": "r²SCAN+U", "program": "our DFT code", "energy_above_hull_meV_per_atom": 63, "magnetic_order": "ferrimagnetic", "kind_of_order_is_decided_in_this_method": false}, "notes_on_the_results": {"notes": ["The remaining notes are on the crystal's structure and ground state.", "The magnetic order is undecided, since the lowest states are too close to rank with confidence.", "The electrons with a U may settle in several states, and this is the lowest that a search found in this cell."]}, "run_times": {"this_property": ["Our DFT code, r²SCAN+U single point with density of states (28 atoms, 75 k-points, 700-point k-mesh for the density of states, spin-polarised): 5.6 min on 16 vCPUs (Intel Xeon)."]}}